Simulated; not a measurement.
{"formula": "K2BaNpS4", "space_group": "P2/m", "property": "magnetic ground state among collinear orders", "method": {"name": "r²SCAN+rVV10", "program": "dft", "known_error": "On compounds of Ce, Yb and the actinides in our tests, it told rightly whether a magnet has a net moment or is an antiferromagnet in 29 of 41, and gave moments to 30 of 43 that have no magnetic order."}, "notes": ["The moments are spins alone, and a site's is that within a sphere whose radius is about 0.4 of its atom's shortest bond.", "A label such as S1 counts that element's sites, in the structure's order.", "The values with spin–orbit coupling rest on a further run, with no atom moved and the spins started along c. All the others leave it out. A small change in an actinide's spin doesn't show that the coupling matters little.", "A partly filled 5f shell has several states in r²SCAN, and a calculation can end in one that is up to 0.1 eV per atom above the lowest, with another gap and another ranking of the magnetic orders.", "The moments on neptunium are the spins alone, without the orbital moment, which opposes the spin and is usually as large or larger. The real moments on neptunium, and their order, may be quite different, or they may vanish.", "r²SCAN puts the filled 5f levels of neptunium too high and the empty ones too low, so the real gap may be much wider than r²SCAN's."], "caution": "Some of these results are doubtful; see the notes after them.", "structure": {"cell": {"a": 7.623, "b": 4.238, "c": 7.6, "beta": 108.77}, "sites": [["K", "1a", 0, 0, 0], ["K", "1e", 0.5, 0.5, 0], ["Ba", "1f", 0, 0.5, 0.5], ["Np", "1g", 0.5, 0, 0.5], ["S", "2m", 0.2806, 0, 0.7118], ["S", "2n", 0.291, 0.5, 0.2946]], "relaxed_in": "r²SCAN+rVV10", "starting_structure": "a calculated one from the Alexandria database"}, "values": {"magnetic_order": "ferromagnetic", "kind_of_order_is_decided_in_this_method": false, "net_moment_μB_per_formula_unit": 3.0, "magnetisation_T": 0.15, "site_moments_μB": {"Np": 2.95, "S1": -0.05, "S2": -0.05}, "with_spin_orbit": {"sizes_of_spin_moments_μB": {"Np": 2.8}, "net_spin_moment_μB_per_formula_unit": 2.87}, "without_it_on_the_same_k_points": {"sizes_of_spin_moments_μB": {"Np": 2.95}, "net_spin_moment_μB_per_formula_unit": 3.0}, "list_of_orders": [{"order": "spins opposed in none of the Np–Np pairs at 4.24 Å, half at 7.60 Å and none at 7.62 Å", "energy_meV_per_magnetic_atom": -0.1}, {"order": "spins opposed in none of the Np–Np pairs at 4.24 Å, all at 7.60 Å and none at 7.62 Å", "energy_meV_per_magnetic_atom": 0.0}, {"order": "spins opposed in none of the Np–Np pairs at 4.24 Å, all at 7.60 Å and half at 7.62 Å", "energy_meV_per_magnetic_atom": 0.0}, {"order": "parallel spins", "energy_meV_per_magnetic_atom": 0}, {"order": "spins opposed in all of the Np–Np pairs at 4.24 Å, none at 7.60 Å and all at 7.62 Å", "energy_meV_per_magnetic_atom": 14.3}]}, "ground_state": {"method": "r²SCAN+rVV10", "program": "dft", "energy_above_hull_meV_per_atom": 55}, "notes_on_the_results": {"notes": ["By their coarse meshes of k-points, the list's energies can be several meV off.", "The magnetic order is undecided, since the lowest states are too close to rank with confidence. One of them has opposed spins and no net moment, and the values are for another.", "No state is clearly lower than this one, of those found from 13 collinear starts. The list's distances and energies, per Np, are from rougher runs with fewer k-points, on the structure relaxed from parallel spins. With the full k-points, and relaxed only where that promised a gain, the best other state lies 0.1 meV per Np lower. That is so slight that parallel spins are shown by convention. In the rougher runs, an opposed order at +0.6 meV per Np has a gap in r²SCAN+rVV10 that is 0.13 eV wider than parallel spins'. The list leaves out further states, from +0.2 up."]}}